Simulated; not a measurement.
{"formula": "Ba3Si4", "space_group": "P4_2/mnm", "property": "elastic stiffness", "method": {"name": "r²SCAN, from the stresses under strains of about 1% with the atoms relaxed, at 0 K", "program": "dft", "known_error": "In our tests of r²SCAN on semiconductors and insulators without moments, the bulk modulus was typically 6% from the measured one (167 crystals), and the shear modulus 4%, mostly too high (57)."}, "notes": ["The constants are the independent ones, in Voigt's notation, with x along a and y in the plane of a and b.", "The first three moduli are a polycrystal's, as Hill's means of Reuss's and Voigt's bounds, and they give the sound speeds and the Debye temperature. The hydrostatic bulk modulus is a single crystal's, in the limit of zero pressure. The minimum conductivity is Cahill's estimate of what vibrations alone would carry in the same solid fully disordered, at high temperature, and isn't the crystal's.", "An elastically stable crystal can still have unstable vibrations."], "caution": "The crystal's structure or ground state is in some doubt; see the notes after the results.", "values": {"bulk_modulus_GPa": 35.7, "shear_modulus_GPa": 19.7, "young_modulus_GPa": 49.9, "poisson_ratio": 0.27, "elastically_stable": true, "elastic_constants_GPa": {"C11": 54.8, "C12": 22.3, "C13": 27.4, "C33": 58.5, "C44": 23.9, "C66": 22.8}, "density_g_per_cm3": 3.97, "hydrostatic_bulk_modulus_GPa": 35.6, "bulk_modulus_bounds_GPa": [35.6, 35.8], "shear_modulus_bounds_GPa": [19.2, 20.2], "universal_anisotropy_index": 0.27, "bulk_over_shear_modulus": 1.82, "young_moduli_along_x_y_z_GPa": [39.8, 39.8, 39.0], "linear_compressibilities_along_x_y_z_per_TPa": [10.3, 10.3, 7.41], "longitudinal_sound_speed_km_per_s": 3.95, "transverse_sound_speed_km_per_s": 2.23, "mean_sound_speed_km_per_s": 2.48, "debye_temperature_K": 234, "minimum_lattice_thermal_conductivity_W_per_m_K": 0.47}, "structure": {"cell": {"a": 8.585, "c": 11.909}, "sites": [["Ba", "4d", 0, 0.5, 0.25], ["Ba", "4e", 0, 0, 0.1689], ["Ba", "4f", 0.3368, 0.3368, 0], ["Si", "8i", 0.1027, 0.7003, 0], ["Si", "8j", 0.2006, 0.2006, 0.3546]], "relaxed_in": "r²SCAN", "starting_structure": "a calculated one from the Materials Project"}, "ground_state": {"method": "r²SCAN", "program": "dft", "energy_above_hull_meV_per_atom": 0, "magnetic_order": "none"}, "notes_on_the_results": {"notes": ["The remaining notes are on the crystal's structure and ground state.", "In r²SCAN, a gap as narrow as this crystal's is often half the real one, or less."]}, "run_times": {"this_property": ["r²SCAN relaxation in a fixed cell for the elastic constants, 4 runs (28 atoms, 384 k-points): from 3.3 min (4 steps) to 6.3 min (5 steps) on 16 vCPUs (AMD EPYC), summing to 19 min."]}}